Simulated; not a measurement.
{"formula": "CoAu2Sn4", "space_group": "C2/m", "property": "Mössbauer parameters", "of": {"nucleus": "197Au"}, "method": {"name": "r²SCAN", "program": "dft", "known_error": "Those of linear gold(I) were 11 to 38% too small, and those of square-planar gold(III) up to 1.9 mm/s off, most of all where the measured one is near zero. These runs use the DFT code's usual PAW data, as the ground state did."}, "notes": ["The hyperfine field rests on the calculated magnetic order, leaves out its orbital and dipolar parts, which can be as large, and isn't given as a value. It has hardly been tested at this nucleus, and may be several times off.", "Spin–orbit coupling is left out, which can move the gradients at and beside Au and Sn. In our tests it moved some heavy elements' by next to nothing, and Bi's in Bi₂Se₃ by over half.", "The gradients are those of the magnetic state, whose order, uneven filling of the orbitals or slight distortion can give a site a gradient or an asymmetry that the structure's symmetry forbids.", "The line was fitted to shifts from −1.47 to +2.45 mm/s, so one outside that range may be further off.", "The remaining notes are on the crystal's structure and ground state.", "r²SCAN puts the magnetic metals Cr, Fe and Co too low in energy beside many of their compounds, so one that has been made can seem unstable, most of all where that element is among its competing phases. r²SCAN puts grey tin, the reference for Sn, about 0.1 eV per atom too far below white tin, the metal (against the real difference in Mehl et al., arXiv:2010.07168). So a metal's formation energy can be about 0.1 eV too high for each Sn atom, as our fit to measured intermetallics also finds, with a wide scatter. That changes its energy above the hull only where elemental Sn is a competing phase.", "r²SCAN can give a metal moments that are too large, or that the real one lacks, and can choose the wrong order."], "values": {"sites": {"Au": {"isomer_shift_mm_per_s": null, "quadrupole_splitting_mm_per_s": -2.1, "Vzz_1e21_V_per_m2": -19.5, "asymmetry": 0.33, "Vzz_axis": "towards a neighbouring Co", "contact_hyperfine_field_T": null}}}, "structure": {"cell": {"a": 12.861, "b": 4.123, "c": 6.731, "beta": 121.55}, "sites": [["Co", "2a", 0, 0, 0], ["Au", "4i", 0.2542, 0, 0.2574], ["Sn", "4i", 0.1036, 0, 0.448], ["Sn", "4i", 0.3923, 0, 0.0516]], "relaxed_in": "r²SCAN", "starting_structure": "a calculated one from the Alexandria database"}, "ground_state": {"method": "r²SCAN", "program": "dft", "energy_above_hull_meV_per_atom": 27, "magnetic_order": "ferromagnetic"}, "notes_on_the_results": {"notes": ["The parameters are for atoms at rest. Velocities are for the γ ray of 77.3 keV. The splitting has the sign of eQVzz, for the ground level's tabulated quadrupole moment Q of +547 mb (Stone, IAEA, INDC(NDS)-0833, 2021).", "At Au the isomer shift comes out as +3.84 mm/s.", "At Au the calculation gives a contact hyperfine field of −3.7 T, counted as positive along the crystal's net spin moment.", "By Löwdin's projections in the DFT code, Au's d orbitals hold 9.58 electrons, and dxy + dx²−y² − (dxz + dyz)/2 − dz² is +0.02, with z along the axis of Vzz. These counts move charge from anions to cations, so they compare only between sites with like neighbours, and to about 0.03 electron. A positive imbalance makes Vzz more positive, but uneven p orbitals, which aren't counted, often outweigh it.", "The isomer shift is against a source in Pt, from the density at the nucleus by a straight line that is fitted to the measured shifts of 12 sites. It misses those by nearly a fifth of their range, so the shift isn't given as a value."]}, "run_times": {"this_property": ["r²SCAN single point with electric field gradients (7 atoms, 2,560 k-points, spin-polarised): 1.8 min on 16 vCPUs (Intel Xeon).", "r²SCAN single point with electric field gradients on a coarser k-mesh as a check (7 atoms, 1,296 k-points, spin-polarised): 79 s on 16 vCPUs (Intel Xeon).", "r²SCAN single point (7 atoms, 640 k-points, spin-polarised): 53 s on 16 vCPUs (AMD EPYC).", "Together these used 63 vCPU-minutes."]}}